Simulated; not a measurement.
{"fragment": "AlH(CH3)2", "formula": "AlC2H7", "covered_by": "Sc*, 12 in the cell, or 10.3 a nm²", "face": "Al₃Sc(111)", "about": "Part of a network of reactions for the thermal atomic layer deposition of Al3Sc on itself. The slab was cut from the crystal at rev-vdW-DF2's lattice (a = 4.094 Å), and is 7.3 Å thick, with its lowest 50% of atoms held and Al and Sc outermost. In rev-vdW-DF2 it had the lowest surface energy of 9 endings of 5 low-index faces that aren't polar, each in its smallest cell, at chemical potentials midway between those of the film's equilibria with its two neighbouring solids. In rev-vdW-DF2's tests of this slab with Cl, CO and an adatom, a finer k-mesh than the energies' moved an energy of adsorption by up to 0.03 eV (2.3%), a wider cell (where the site was the same) by 0.04 eV (2.8%), and more held layers by 0.11 eV (7.6%), where the percentages are of those energies' mean size.", "method": "Plane-wave PAW DFT in our DFT code. rev-vdW-DF2 made the structures and vibrations, from starts that learned potentials proposed, and r²SCAN+rVV10, optB88-vdW and RPBE are single points on those structures. optB88-vdW is close kin to rev-vdW-DF2, so their agreement shows little. RPBE has no dispersion, so it binds large fragments too weakly, to the slab and to each other. A star marks what is adsorbed. Energies are electronic, with no zero-point energy unless they say so. PET-MAD ran with D3 dispersion. The slab is Al48Sc16, with its lowest 32 atoms held, in a cell of 1.16 nm² by 27.5 Å, with a dipole correction. Its k-mesh is 2×2 shifted for structures and 3×3 shifted for energies, which are extrapolated from a Gaussian smearing of 0.2 eV. Each energy had a search for lower electronic states. rev-vdW-DF2's also tested for a magnet, and the other methods have spin only where it found one. But r²SCAN+rVV10, which favours magnets, was tried with spin on this layer in any case. In a bond or a structure the slab's atoms are marked (s) and the layer's (l), and z is from the slab's highest atom under the layer alone. Atoms count as bonded within 1.22 times the sum of their covalent radii plus 0.1 Å, and hollows of different stacking aren't told apart. Wavenumbers are with the slab held still, so by the reduced mass the stretch of a bond to one of its atoms is too low, by up to about half where that atom is much the lighter. The layer is held still too, so the stretch of a heavy atom's bond to one of its light atoms can be several times too low. The layer serves as the surface. Its atoms stay near their places in the lowest arrangement found in which all touch the slab, and none of the slab's moves by over about 1.8 Å. Each energy is taken against that layer alone. Whatever the equation names is added to the whole layer. Whether such a layer would form, or last at a process's temperature, isn't tested here.", "the_layer_alone_in_rev-vdW-DF2": {"copies_by_their_bonds": {"Sc to 3 Al": 8, "Sc to 1 Sc": 4}, "contacts_of_bonding_length_between_copies": {"Sc–Sc": 36}}, "known_errors": ["Against 9 binding energies of H, O and small molecules on Ru, Rh and Ir, derived from measurements, the mean absolute error was 0.33 eV (29% of the mean size) in rev-vdW-DF2, 0.49 (43%) in r²SCAN+rVV10, 0.33 (29%) in optB88-vdW and 0.29 (25%) in RPBE. In rev-vdW-DF2, all of them were too strong. RPBE's error is mostly that of NH₃ and two alkanes, which it binds too weakly or not at all. In rev-vdW-DF2, 7 differences between them of over 0.2 eV (0.61 on average) were 25% off, and 100% had the right sign. So rev-vdW-DF2 missed our pass mark (0.2 eV and 25%, with differences under 50% off and 85% right in sign). Trends between faces are barely tested. No measured case had a halogen, a precursor or a large ligand, or was on Mo or a compound.", "In all 26 whole reactions that were checked against tabulated enthalpies (of metal halides, carbonyls and RuO₄), all four methods put the way from the gaseous precursor to the film too far uphill, by a mean 1.6 to 1.9 eV a molecule (47% to 57% of the mean size). Their spread doesn't show this error, and how it's shared among the steps is unknown.", "That check is of clean faces. Among spectators only two values were checked, water's binding among O on Ru and CO's barrier to burning among O on Rh (with 0.44 of a layer, against the measured 0.5), and the mean absolute error was 0.18 eV (20% of the mean size) in rev-vdW-DF2, 0.33 (37%) in r²SCAN+rVV10, 0.18 (21%) in optB88-vdW and 0.27 (30%) in RPBE. These are too few for a pass.", "A lower arrangement may exist. A fragment that is no step's reactant has seldom had such a start.", "Of 161 random states and tops on covered faces, a search twice as long from another seed found one lower by over 0.1 eV for 29 (18%), by 1.12 eV at most, and only a higher one for 25. It found one for 1 of the 2 that had none.", "In 14 random cases with no spin in the narrower cells, VASP's r²SCAN+rVV10 gave the saddles' heights over their two ends within 0.008 eV of this program's on average (1.0% of their mean size), and 0.04 eV at worst."], "search": "The learned potential PET-MAD relaxed 112 starts, and then 64 changes to the lowest. The starts brought the free molecule down onto the layer, and as that could bond its centre to the surface, 48 more were docked. Another learned potential relaxed the lowest again, with more starts. DFT relaxed 5 of the proposed structures.", "reaction": "AlH(CH3)2(g) → AlH(CH3)2*", "its_energy_eV": {"covered": {"rev-vdW-DF2": -2.67, "r²SCAN+rVV10": -2.95, "optB88-vdW": -2.69, "RPBE": -1.97, "range": "0.98 eV, 38% of their mean size (0.28 eV without RPBE)", "signs": "agree"}}, "in_rev-vdW-DF2": {"bonded": "Al to 4 Sc; C to 1 Sc (×2); H to 1 Sc", "bonds_to_the_slab_Å": {"Al1–Sc(l)": [2.76, 2.9, 2.9, 3.0], "C2–Sc(l)": [2.4], "C6–Sc(l)": [2.4], "H10–Sc(l)": [2.05]}, "own_bonds_Å": {"Al1–C2": 2.09, "Al1–C6": 2.09, "Al1–H10": 1.72}, "bader_charge_e": -1.44, "bader_charges_e": {"Al1": 0.95, "C2": -0.77, "C6": -0.77}, "work_function_eV": {"the_layer_alone": 3.72, "with_it": 3.3}, "wavenumbers_cm-1": "89 99 125 150 203 227 248 332 338 379 438 497 512 572 603 617 1027 1149 1156 1280 1393 1403 1425 1428 2769 2770 2838 2838 2988 2989", "structure_Å": "Al1 0.00 0.00 4.55; C2 1.77 -0.29 5.62; H3 2.53 0.53 5.54; H4 2.29 -1.27 5.52; H5 1.45 -0.26 6.67; C6 -1.77 -0.28 5.62; H7 -2.53 0.54 5.54; H8 -2.29 -1.27 5.52; H9 -1.45 -0.25 6.67; H10 0.01 1.69 4.22; Sc(l) -0.01 -1.96 2.27; Sc(l) -0.01 1.43 2.19; Sc(l) 2.61 -0.44 3.37; Sc(l) -2.61 -0.43 3.37"}, "notes": ["So that value says nothing of the layer's effect, and isn't given."], "doubts": ["Some of these results are doubtful; see the notes after them."], "notes_on_the_results": {"doubts": ["AlH(CH3)2* had the program's warning on its electronic state: unconfirmed state.", "On PET-MAD 66 of 112 starts of AlH(CH3)2* broke up, so it may split as it lands. Its state is only the lowest that stayed whole.", "The layer alone has a moment in r²SCAN+rVV10 that differs from rev-vdW-DF2's by over 2 μB, so that energy may include the slab's own magnetism."]}, "run_times": ["a search for a fragment's layers with the learned potential PET-MAD (84 atoms): 1,214 s on 16 vCPUs (AMD EPYC).", "anneals by molecular dynamics, and relaxations with a learned potential, and not DFT (76 atoms): 94 s on one shared H100.", "relaxations with a learned potential, and not DFT, 2 runs (76 to 86 atoms): 1 to 32 s each on one shared H100.", "rev-vdW-DF2 relaxation of a slab in our DFT code, 10 runs (76 to 86 atoms): 44 to 428 s each on 16 vCPUs (AMD EPYC, Intel Xeon).", "rev-vdW-DF2 single point on a slab in our DFT code, with a search for lower electronic states, 4 runs (76 to 86 atoms): 24 to 715 s each on 16 vCPUs (AMD EPYC, Intel Xeon).", "a search for a fragment's poses with the learned potential PET-MAD (86 atoms): 1,518 s on 16 vCPUs (Intel Xeon).", "r²SCAN+rVV10 single point on a slab in our DFT code, with a search for lower electronic states, 4 runs (76 to 86 atoms): 119 to 5,541 s each on 16 vCPUs (AMD EPYC, Intel Xeon).", "optB88-vdW single point on a slab in our DFT code, with a search for lower electronic states, 2 runs (76 to 86 atoms): 35 to 48 s each on 16 vCPUs (AMD EPYC).", "RPBE single point on a slab in our DFT code, with a search for lower electronic states, 2 runs (76 to 86 atoms): 49 to 55 s each on 16 vCPUs (Intel Xeon).", "rev-vdW-DF2 force constants of an adsorbate by finite differences in our DFT code, 2 runs (86 atoms): 838 to 1,104 s each on 16 vCPUs (Intel Xeon)."]}